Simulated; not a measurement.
{"formula": "ScHf2Ru4Al", "space_group": "R-3m", "property": "plasma frequency and Fermi velocity", "method": {"name": "r²SCAN", "program": "The DFT code and BoltzTraP2 26.3.1", "known_error": "In our tests on 28 metals, its plasma frequencies missed the measured ones by 13% in the median and were mostly too high, most of all in the magnets Fe and FeSn, at 1.7 and 2.6 times the measured."}, "notes": ["BoltzTraP2 interpolated the bands from 169 irreducible k-points. The sums over the Fermi surface are at 300 K, without spin–orbit coupling. The plasma frequency is Drude's, unscreened. All electrons are taken to have one mean free path λ, which isn't calculated. Correlations that make electrons heavier are left out."], "values": {"plasma_frequency_eV": 4.48, "rms_fermi_velocity_1e5_m_per_s": 5.25, "resistivity_times_mean_free_path_1e-16_ohm_m2": 13.6, "lowest_plasma_frequency_eV": 4.39, "highest_plasma_frequency_eV": 4.65, "resistivity_times_mean_free_path_along_best_axis_1e-16_ohm_m2": 12.8, "resistivity_times_mean_free_path_along_worst_axis_1e-16_ohm_m2": 14.0}, "structure": {"cell": {"a": 4.481, "c": 21.808}, "sites": [["Sc", "3a", 0, 0, 0], ["Hf", "6c", 0, 0, 0.2464], ["Ru", "6c", 0, 0, 0.1257], ["Ru", "6c", 0, 0, 0.3774], ["Al", "3b", 0, 0, 0.5]], "relaxed_in": "r²SCAN", "starting_structure": "a calculated one from the Alexandria database"}, "ground_state": {"method": "r²SCAN", "program": "dft", "energy_above_hull_meV_per_atom": 18, "magnetic_order": "none"}, "notes_on_the_results": {"notes": ["The plasma frequency is 4.39 eV in the ab plane and 4.65 along c, with a root mean square of 4.48. On their own k-mesh, these sums have 0.44 states per eV and atom at the Fermi level.", "The resistivity times λ is 14.0 × 10⁻¹⁶ Ω m² in the ab plane and 12.8 along c, with a harmonic mean of 13.6."]}, "run_times": {"this_property": ["r²SCAN single point with band energies, 2 runs (8 atoms, 392 k-points): 15 s (bands at 88 k-points) and 27 s (bands at 169 k-points) on 4 vCPUs (AMD EPYC).", "r²SCAN single point with band energies (8 atoms, 392 k-points, bands at 320 k-points): 13 s on 16 vCPUs (AMD EPYC).", "BoltzTraP2, band interpolation and Boltzmann transport, 2 runs (8 atoms, 4 bands): 4 s (169 irreducible k-points) and 5 s (88 irreducible k-points) on 4 vCPUs (AMD EPYC).", "Together these used 6.9 vCPU-minutes."]}}